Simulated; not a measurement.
{"formula": "CsAuPaTe3", "space_group": "Cmcm", "property": "magnetic ground state among collinear orders", "method": {"name": "r²SCAN+rVV10", "program": "dft", "known_error": "On compounds of Ce, Yb and the actinides in our tests, it told rightly whether a magnet has a net moment or is an antiferromagnet in 29 of 41, and gave moments to 30 of 43 that have no magnetic order. Its competing phases and elements may have used any of our builds. Put on one zero, their energies agreed within 0.13 meV per atom in nine of ten, but about one magnetic run in fifty ended in another state."}, "notes": ["The moments are spins alone, and a site's is that within a sphere whose radius is about 0.4 of its atom's shortest bond.", "The values with spin–orbit coupling rest on a further run, with no atom moved and the spins started along c. All the others leave it out.", "Few compounds of Pa have been made, so a missing competing phase is likelier than usual.", "A partly filled 5f shell has several states in r²SCAN, and a calculation can end in one that is up to 0.1 eV per atom above the lowest, with another gap and another ranking of the magnetic orders.", "The moments on protactinium are the spins alone, without the orbital moment, which opposes the spin and is usually as large or larger. The real moments on protactinium, and their order, may be quite different, or they may vanish.", "The fillings of the 5f orbitals in these states weren't compared, so some of the difference between them may not be a coupling of the spins.", "With moments on an open 5f shell, the gap in r²SCAN+rVV10 was typically one to two thirds of HSE06's in our tests, both without spin–orbit coupling, which may narrow them.", "With spin–orbit coupling a gap in r²SCAN+rVV10 is usually too narrow, so it needn't be nearer the real one than the gap without."], "caution": "Some of these results are doubtful; see the notes after them.", "values": {"magnetic_order": "antiferromagnetic", "kind_of_order_is_decided_in_this_method": true, "net_moment_μB_per_formula_unit": 0.0, "site_moments_μB": {"Pa": [1.08, -1.08]}, "with_spin_orbit": {"sizes_of_spin_moments_μB": {"Pa": 0.98}}, "without_it_on_the_same_k_points": {"sizes_of_spin_moments_μB": {"Pa": 1.08}}, "list_of_orders": [{"order": "the ground state's order (spins opposed in all of the Pa–Pa pairs at 4.35 Å, all at 5.71 Å and half at 8.75 Å)", "energy_meV_per_magnetic_atom": -41}, {"order": "spins opposed in all of the Pa–Pa pairs at 4.35 Å, half at 5.71 Å and half at 8.75 Å", "energy_meV_per_magnetic_atom": -40}, {"order": "spins opposed in all of the Pa–Pa pairs at 4.35 Å, none at 5.71 Å and half at 8.75 Å", "energy_meV_per_magnetic_atom": -38}, {"order": "parallel spins", "energy_meV_per_magnetic_atom": 0}]}, "structure": {"cell": {"a": 4.446, "b": 16.678, "c": 11.502}, "sites": [["Cs", "4c", 0, 0.2503, 0.25], ["Au", "4c", 0, 0.5375, 0.25], ["Pa", "4a", 0, 0, 0], ["Te", "4c", 0, 0.9345, 0.25], ["Te", "8f", 0, 0.3736, 0.5483]], "relaxed_in": "r²SCAN+rVV10", "starting_structure": "a guess, made by putting other elements into another crystal's structure, and relaxing or resizing it with learned potentials"}, "ground_state": {"method": "r²SCAN+rVV10", "program": "dft", "energy_above_hull_meV_per_atom": 0}, "notes_on_the_results": {"notes": ["By their coarse meshes of k-points, the list's energies can be several meV off.", "Spins are opposed in all of the Pa–Pa pairs at 4.45 Å and in all at 5.75 Å. The spins form alternating (112) layers, 3.4 Å apart.", "This is the lowest state found from ten collinear starts. The list's distances and energies, per Pa, are from rougher runs with fewer k-points, on the structure relaxed from parallel spins. With the two compared states relaxed and with the full k-points, this state lies 62 meV per Pa below parallel spins. The list leaves out further states, from +0.2 up. In the list, the state at 0 is a metal.", "The ground state's band edges weren't searched for again with spin–orbit coupling, so its gap with that may be too wide."]}}